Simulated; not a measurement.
{"molecule": "RhOI2", "what": "How diiodooxorhodium ionises, takes up an electron and breaks into ions, in the gas", "formula": "I2ORh", "about": "Each species is calculated as one molecule in vacuum, in its lowest form found. Molecules are chosen to fill series, and some have never been made.", "series": ["The ions of MOI2, in the gas", "The ions of Rh(O)X2, in the gas", "The ions of RhOIₙ, in the gas", "Ions by the loss of O from MOI2, in the gas", "Ions by the loss of O from Rh(O)X2, in the gas", "Ions by the loss of O from RhOIₙ, in the gas", "Ions by the loss of I from MOI2, in the gas", "Ions by the loss of X from Rh(O)X2, in the gas"], "method": {"program": "PySCF 2.15.1, with density fitting. Our own code converges most of its orbitals, by direct minimisation, moves the atoms, and does some of its sums in a faster order.", "structures": "Relaxed in ωB97X-D3(BJ) and def2-TZVP (def2-SVP on C and H past 12 atoms), with core potentials beyond Kr, and with diffuse s and p functions for an anion. Differences of its forces gave the harmonic vibrations. Hirshfeld's charges and spins rest on spherical, spin-restricted Hartree–Fock atoms in their ground configurations, with fractional fillings.", "search": "A neutral's shapes, conformers and spins were searched with the learned potential OrbMol-v2, and then with DFT. Each ion was relaxed in its likely spins, first in def2-SVP, from the neutral's structure, from forms that the potential proposed and, with up to 8 atoms, from stretched and bent ones. It's the lowest form that any start reached, even if its bonds changed. Other isomers weren't searched for, and may lie lower.", "energies": "Differences of single points on those structures, with all electrons and scalar relativity (X2C), in x2c-TZVPPall with diffuse s, p and d functions (on H, x2c-TZVPall with a diffuse s). Each electronic state is the lowest found in ωB97X-D3(BJ), and the other methods start from it. Open shells are unrestricted, and so is a singlet where that was found to lower it. The main method is ωB97M-V, whose VV10 term is added after convergence, and B2GP-PLYP is a double hybrid. Each species has the spin that is lowest in ωB97M-V, unless all three other functionals put another lower. PBE0, and r²SCAN more so, tend to spread a hole or an extra electron too widely, which makes such ions too stable. An anion counts only if it holds its electron, in ωB97M-V and at its own structure, since the energy of one that doesn't depends on the basis.", "CCSD(T)": "On BHandHLYP's determinant of the same state, in x2c-QZVPPall with diffuse s to f functions (on H, x2c-TZVPPall with diffuse s and p). The empty orbitals are cut to the natural ones with fillings over about 10⁻⁴, and MP2 adds the rest. The valence is correlated, with the outer core of groups 1 to 12 and the filled d shell of groups 13 and 14. It isn't extrapolated to a complete basis.", "shared_terms": "Every method's value includes the same spin–orbit shift, from two-component X2C with Boettger's screening, in a split-valence basis, with 30% exact and 70% non-collinear Slater exchange, whose spin part is scaled where a transition metal's spin would otherwise change. In tests that scaling itself lowered a state by up to 0.14 eV (2% of an ionisation energy), and which states had it isn't recorded. The shift can also miss much of a degenerate level's lowering, which matters most in small radicals of heavy metals. Adiabatic values and thresholds are for 0 K, with the same unscaled zero-point energies. Vertical ones have none. An affinity is positive where the anion lies below the neutral.", "neutrals_whose_search_was_refined_in_PBE0-D3(BJ)_in_dft": ["RhI2"]}, "checks_against_measurements": ["On 24 measured vertical ionisation energies of transition metals' compounds (d⁰ and d¹⁰ halides and oxides, metallocenes and two carbonyls), ωB97M-V is off by a mean of 0.22 eV (2.3%), which passes the limit of 5% that was set beforehand, as do its trends. It had no case like this one, so this counts as unchecked.", "On 23 measured adiabatic ionisation energies of transition metals' compounds (small oxides, carbonyls, Cp compounds and three monofluorides), ωB97M-V is off by a mean of 0.22 eV (2.9%), which passes the limit of 5% that was set beforehand, as do its trends. It had no case like this one, so this counts as unchecked.", "On 36 measured adiabatic electron affinities of transition metals' compounds (mostly oxides and carbonyls, with only two halides), ωB97M-V is off by a mean of 0.20 eV (9.8%), which passes the limit of 12% that was set beforehand, as do its trends. It had no case like this one, so this counts as unchecked.", "On 14 measured vertical detachment energies (two thirds of them of metal halides' closed-shell anions), ωB97M-V is off by a mean of 0.13 eV (2.7%), but that is too few to judge. It gave no value for 1 more. Its mean signed error is -2.0%, and its largest is 0.22 eV. Its differences between related molecules are 17% off, and 5 of the 5 that are clearly not zero have the right sign. The other methods' mean errors are PBE0-D3(BJ) 11.1% on 14, r²SCAN-D4 15.0% on 14, B2GP-PLYP-D3(BJ) 5.4% on 14, CCSD(T) 1.2% on 14.", "On 16 measured thresholds of dissociative ionisation (of halomethanes, three hydrides and three carbonyls), ωB97M-V is off by a mean of 0.25 eV (2.1%), which passes the limit of 3% that was set beforehand, as do its trends. It had no case like this one, so this counts as unchecked.", "Vertical affinities and the other thresholds have no check of their own."], "check_of_the_search": "120 of these molecules, of up to 25 atoms, were drawn at random and calculated again from other starts, with twice the search. Of 63 main-group ones, 59 kept their ionisation energies and adiabatic affinity within 0.05 eV (about 0.5% of an ionisation energy), and in 1 a value changed by over 0.2 eV or only one search found the ion. Of 57 with a transition metal, 54 kept their ionisation energies and adiabatic affinity within 0.05 eV (about 0.5% of an ionisation energy), and in none a value changed by over 0.2 eV or only one search found the ion.", "check_in_a_second_code": "Psi4 1.11 repeated ωB97M-V's single points for 56 small molecules drawn at random, from its own first guess and with no search for the electronic state. Of 99 adiabatic ionisation energies and affinities, 88 agree within 0.02 eV (about 0.2% of an ionisation energy, or 1% of an affinity), and 9 differ by over 0.1 eV. In 8 of those Psi4's total energies are the higher, as they would be if it stopped in a higher state. The median difference is 0.3 meV. ", "doubts": ["ωB97X-D3(BJ)'s bonds from iodine to heavy atoms are often 1 to 2% shorter than PBE0-D3(BJ)'s, and probably too short and stiff. We estimate that this lowers every method's vertical affinity and detachment energy by about 0.05 eV for each iodine, and by up to 0.3 eV (10 to 17%) in SnI4.", "Some of these results are doubtful; see the notes after them."], "ionisation": {"vertical_ionisation_energy": {"eV": {"ωB97M-V": 9.37, "PBE0-D3(BJ)": 9.08, "r²SCAN-D4": 8.82, "B2GP-PLYP-D3(BJ)": 8.99, "CCSD(T)": 9.06}, "agreement": "They agree on its sign, and span 0.55 eV (6% of ωB97M-V's).", "of_which_eV": {"spin–orbit": -0.15}}, "adiabatic_ionisation_energy": {"the_ion_is": "rearranged", "eV": {"ωB97M-V": 9.13, "PBE0-D3(BJ)": 9.4, "r²SCAN-D4": 9.81, "B2GP-PLYP-D3(BJ)": 9.85, "CCSD(T)": 9.53}, "agreement": "They agree on its sign, and span 0.72 eV (8% of ωB97M-V's).", "of_which_eV": {"zero-point": -0.01, "spin–orbit": -0.01}}, "the_ion's_relaxation_from_the_neutral's_structure_in_ωB97M-V_eV": -0.37, "the_orbital_that_is_emptied_in_ωB97M-V": {"percent_on": {"I 5p": 82, "Rh 4d": 18}, "rms_radius_Å": 2.4, "without_that_electron_it_is_a": "triplet"}, "notes": ["RhOI2⁺ has 1 new I–I contact at a bonding distance (2.64 Å).", "A spectrum is unlikely to show the adiabatic value, since that form is so unlike the neutral, and a barrier may lie between them.", "In the search's def2-SVP, the lowest form with the neutral's bonds is a triplet 0.5 eV higher, which may not be a minimum."]}, "attachment": {"vertical_electron_affinity": {"eV": {"ωB97M-V": 3.17, "PBE0-D3(BJ)": 2.87, "r²SCAN-D4": 2.59, "B2GP-PLYP-D3(BJ)": 2.63, "CCSD(T)": 2.86}, "agreement": "They agree on its sign, and span 0.58 eV (18% of ωB97M-V's).", "of_which_eV": {"spin–orbit": 0.0}}, "adiabatic_electron_affinity": {"eV": {"ωB97M-V": 3.7, "PBE0-D3(BJ)": 3.42, "r²SCAN-D4": 3.21, "B2GP-PLYP-D3(BJ)": 3.23, "CCSD(T)": 3.4}, "agreement": "They agree on its sign, and span 0.49 eV (13% of ωB97M-V's).", "of_which_eV": {"zero-point": 0.02, "spin–orbit": -0.05}}, "anion's_vertical_detachment_energy": {"eV": {"ωB97M-V": 4.16, "PBE0-D3(BJ)": 3.87, "r²SCAN-D4": 3.58, "B2GP-PLYP-D3(BJ)": 4.16, "CCSD(T)": 3.81}, "agreement": "They agree on its sign, and span 0.58 eV (14% of ωB97M-V's).", "of_which_eV": {"spin–orbit": -0.11}}, "the_ion's_relaxation_from_the_neutral's_structure_in_ωB97M-V_eV": -0.57, "the_extra_electron's_orbital_in_the_relaxed_anion_in_ωB97M-V": {"percent_on": {"I 5p": 40, "Rh 4d": 39, "O 2p": 20}, "rms_radius_Å": 2.2, "without_that_electron_it_is_a": "doublet"}}, "breaking": {"a_threshold_is": "The least energy that an electron has to bring, for two parts at rest in their lowest forms. An ion can appear later than that, since no barrier or rate of breaking is calculated, and attachment happens only at the molecule's resonances, which aren't calculated either. A negative threshold means that the step gives out energy. To break a bond into neutrals or an ion pair, an electron usually has to excite the molecule first, which can take several eV more than the energy given. Only the breaks that are listed were calculated, and another, such as one within a ligand or the loss of H2 or HX, may need less.", "breaks": [{"parts": [{"species": "RhI2", "name": "rhodium diiodide", "spins": {"RhI2": "quartet", "RhI2⁺": "triplet", "RhI2⁻": "triplet"}, "in_ωB97M-V_eV": {"adiabatic ionisation energy, to RhI2⁺ (rearranged)": 8.59, "adiabatic electron affinity": 3.72}, "notes": ["RhI2⁺ has 1 new I–I contact at a bonding distance (2.68 Å).", "In the search's def2-SVP, the lowest form with the neutral's bonds is a triplet 0.4 eV higher, which may not be a minimum."]}, {"species": "O", "name": "oxygen atom", "spins": {"O": "triplet", "O⁺": "quartet", "O⁻": "doublet"}, "in_ωB97M-V_eV": {"adiabatic ionisation energy": 13.79, "adiabatic electron affinity": 1.47}}], "thresholds": [{"bond dissociation energy at 0 K": "RhOI2 → RhI2 + O", "eV": {"ωB97M-V": 3.31, "PBE0-D3(BJ)": 3.53, "r²SCAN-D4": 4.16, "B2GP-PLYP-D3(BJ)": 4.35, "CCSD(T)": 3.91}, "agreement": "They agree on its sign, and span 1.04 eV (31% of ωB97M-V's).", "of_which_eV": {"zero-point": -0.08, "spin–orbit": -0.15}}, {"dissociative ionisation": "e⁻ + RhOI2 → RhI2⁺ (rearranged) + O + 2 e⁻", "eV": {"ωB97M-V": 11.9, "PBE0-D3(BJ)": 12.32, "r²SCAN-D4": 13.24, "B2GP-PLYP-D3(BJ)": 12.95, "CCSD(T)": 12.66}, "agreement": "They agree on its sign, and span 1.34 eV (11% of ωB97M-V's).", "of_which_eV": {"zero-point": -0.09, "spin–orbit": -0.06}, "dissociation_energy_of_RhOI2⁺_into_these_in_ωB97M-V_eV": 2.77}, {"dissociative ionisation": "e⁻ + RhOI2 → RhI2 + O⁺ + 2 e⁻", "eV": {"ωB97M-V": 17.09, "PBE0-D3(BJ)": 17.36, "r²SCAN-D4": 17.85, "B2GP-PLYP-D3(BJ)": 18.0, "CCSD(T)": 17.41}, "agreement": "They agree on its sign, and span 0.91 eV (5% of ωB97M-V's).", "of_which_eV": {"zero-point": -0.08, "spin–orbit": -0.15}, "dissociation_energy_of_RhOI2⁺_into_these_in_ωB97M-V_eV": 7.96}, {"dissociative attachment": "e⁻ + RhOI2 → RhI2⁻ + O", "eV": {"ωB97M-V": -0.42, "PBE0-D3(BJ)": 0.13, "r²SCAN-D4": 0.85, "B2GP-PLYP-D3(BJ)": 0.66, "CCSD(T)": 0.33}, "agreement": "They disagree on its sign, and span 1.27 eV (302% of ωB97M-V's).", "of_which_eV": {"zero-point": -0.09, "spin–orbit": -0.04}, "dissociation_energy_of_RhOI2⁻_into_these_in_ωB97M-V_eV": 3.28}, {"dissociative attachment": "e⁻ + RhOI2 → RhI2 + O⁻", "eV": {"ωB97M-V": 1.84, "PBE0-D3(BJ)": 2.16, "r²SCAN-D4": 2.67, "B2GP-PLYP-D3(BJ)": 2.97, "CCSD(T)": 2.51}, "agreement": "They agree on its sign, and span 1.13 eV (61% of ωB97M-V's).", "of_which_eV": {"zero-point": -0.08, "spin–orbit": -0.15}, "dissociation_energy_of_RhOI2⁻_into_these_in_ωB97M-V_eV": 5.54}, {"ion pair": "e⁻ + RhOI2 → RhI2⁺ (rearranged) + O⁻ + e⁻", "eV": {"ωB97M-V": 10.43, "PBE0-D3(BJ)": 10.96, "r²SCAN-D4": 11.75, "B2GP-PLYP-D3(BJ)": 11.57, "CCSD(T)": 11.27}, "agreement": "They agree on its sign, and span 1.32 eV (13% of ωB97M-V's).", "of_which_eV": {"zero-point": -0.09, "spin–orbit": -0.06}}]}, {"parts": [{"species": "RhOI", "name": "iodooxorhodium", "spins": {"RhOI": "triplet", "RhOI⁺": "quartet", "RhOI⁻": "quartet"}, "in_ωB97M-V_eV": {"adiabatic ionisation energy": 9.14, "adiabatic electron affinity": 3.08}}, {"species": "I", "name": "iodine atom", "spins": {"I": "doublet", "I⁺": "triplet", "I⁻": "singlet"}, "in_ωB97M-V_eV": {"adiabatic ionisation energy": 10.32, "adiabatic electron affinity": 2.92}}], "thresholds": [{"bond dissociation energy at 0 K": "RhOI2 → RhOI + I", "eV": {"ωB97M-V": 1.63, "PBE0-D3(BJ)": 2.01, "r²SCAN-D4": 2.29, "B2GP-PLYP-D3(BJ)": 2.17, "CCSD(T)": 2.03}, "agreement": "They agree on its sign, and span 0.66 eV (40% of ωB97M-V's).", "of_which_eV": {"zero-point": -0.03, "spin–orbit": -0.26}}, {"dissociative ionisation": "e⁻ + RhOI2 → RhOI⁺ + I + 2 e⁻", "eV": {"ωB97M-V": 10.77, "PBE0-D3(BJ)": 11.09, "r²SCAN-D4": 11.21, "B2GP-PLYP-D3(BJ)": 11.45, "CCSD(T)": 11.16}, "agreement": "They agree on its sign, and span 0.68 eV (6% of ωB97M-V's).", "of_which_eV": {"zero-point": -0.03, "spin–orbit": -0.4}, "dissociation_energy_of_RhOI2⁺_into_these_in_ωB97M-V_eV": 1.64}, {"dissociative ionisation": "e⁻ + RhOI2 → RhOI + I⁺ + 2 e⁻", "eV": {"ωB97M-V": 11.96, "PBE0-D3(BJ)": 12.37, "r²SCAN-D4": 12.68, "B2GP-PLYP-D3(BJ)": 12.43, "CCSD(T)": 12.28}, "agreement": "They agree on its sign, and span 0.72 eV (6% of ωB97M-V's).", "of_which_eV": {"zero-point": -0.03, "spin–orbit": -0.47}, "dissociation_energy_of_RhOI2⁺_into_these_in_ωB97M-V_eV": 2.83}, {"dissociative attachment": "e⁻ + RhOI2 → RhOI⁻ + I", "eV": {"ωB97M-V": -1.45, "PBE0-D3(BJ)": -0.89, "r²SCAN-D4": -0.45, "B2GP-PLYP-D3(BJ)": -0.62, "CCSD(T)": -0.9}, "agreement": "They agree on its sign, and span 1.00 eV (69% of ωB97M-V's).", "of_which_eV": {"zero-point": -0.04, "spin–orbit": -0.23}, "dissociation_energy_of_RhOI2⁻_into_these_in_ωB97M-V_eV": 2.25}, {"dissociative attachment": "e⁻ + RhOI2 → RhOI + I⁻", "eV": {"ωB97M-V": -1.29, "PBE0-D3(BJ)": -0.96, "r²SCAN-D4": -0.71, "B2GP-PLYP-D3(BJ)": -0.75, "CCSD(T)": -0.91}, "agreement": "They agree on its sign, and span 0.58 eV (45% of ωB97M-V's).", "of_which_eV": {"zero-point": -0.03, "spin–orbit": 0.05}, "dissociation_energy_of_RhOI2⁻_into_these_in_ωB97M-V_eV": 2.41}, {"ion pair": "e⁻ + RhOI2 → RhOI⁺ + I⁻ + e⁻", "eV": {"ωB97M-V": 7.85, "PBE0-D3(BJ)": 8.12, "r²SCAN-D4": 8.21, "B2GP-PLYP-D3(BJ)": 8.54, "CCSD(T)": 8.22}, "agreement": "They agree on its sign, and span 0.69 eV (9% of ωB97M-V's).", "of_which_eV": {"zero-point": -0.03, "spin–orbit": -0.09}}]}], "notes": ["In ωB97M-V the lowest dissociative ionisation here is e⁻ + RhOI2 → RhOI⁺ + I + 2 e⁻, at 10.77 eV. It's the lowest in the other methods too.", "In ωB97M-V the lowest dissociative attachment here is e⁻ + RhOI2 → RhOI⁻ + I, at -1.45 eV. Another is lower in PBE0-D3(BJ), r²SCAN-D4, B2GP-PLYP-D3(BJ) and CCSD(T)."]}, "structures": [{"species": "RhOI2", "spin": "doublet", "⟨S²⟩_in_ωB97M-V": 0.77, "spins_relaxed": ["doublet", "quartet", "sextet"], "starts_relaxed": {"by the learned potential": 42, "by DFT": 15}, "in_ωB97X-D3(BJ)": {"parts": [{"part": "Rh", "count": 1, "Hirshfeld_charge_e": 0.4, "Hirshfeld_spin": 0.56}, {"part": "O", "count": 1, "distances_Å": {"Rh–O": 1.629}, "Hirshfeld_charge_e": -0.21, "Hirshfeld_spin": 0.45}, {"part": "I", "count": 2, "distances_Å": {"Rh–I": 2.48}, "Hirshfeld_charge_e": -0.1, "Hirshfeld_spin": -0.01}], "angles_degrees": {"I–Rh–I": [113], "I–Rh–O": [124]}, "zero_point_energy_eV": 0.116, "harmonic_wavenumbers_cm⁻¹": "56 74 174 223 299 1044", "atoms_Å": "Rh 0.000 0.000 0.000; O -0.490 0.500 -1.470; I -1.468 -0.038 1.999; I 2.296 -0.806 0.481"}}, {"species": "RhOI2⁺", "spin": "triplet", "⟨S²⟩_in_ωB97M-V": 2.02, "spins_relaxed": ["singlet", "triplet", "quintet"], "electronic_energies_of_other_low_spins_over_this_one_eV": {"singlet": {"ωB97M-V": 0.35, "PBE0-D3(BJ)": 0.31, "r²SCAN-D4": 0.32, "B2GP-PLYP-D3(BJ)": 0.11, "note": "This is a mixture of spins (⟨S²⟩ is 1.00 in ωB97M-V), so the pure singlet's gap may differ much. It's probably about twice as large."}}, "starts_relaxed": {"by the learned potential": 60, "by DFT": 25}, "in_ωB97X-D3(BJ)": {"parts": [{"part": "Rh", "count": 1, "Hirshfeld_charge_e": 0.52, "Hirshfeld_spin": 1.06}, {"part": "O", "count": 1, "distances_Å": {"Rh–O": 1.663}, "Hirshfeld_charge_e": -0.15, "Hirshfeld_spin": 0.92}, {"part": "I", "count": 1, "distances_Å": {"Rh–I": 2.651}, "Hirshfeld_charge_e": 0.34, "Hirshfeld_spin": -0.01}, {"part": "I", "count": 1, "distances_Å": {"Rh–I": 2.808}, "Hirshfeld_charge_e": 0.29, "Hirshfeld_spin": 0.03}], "angles_degrees": {"I–Rh–I": [58], "I–Rh–O": [106, 164]}, "zero_point_energy_eV": 0.106, "harmonic_wavenumbers_cm⁻¹": "92 105 133 176 246 956", "atoms_Å": "Rh 0.000 0.000 0.000; O -1.219 0.794 -0.807; I -1.119 -1.132 2.120; I 1.483 -1.516 1.840"}}, {"species": "RhOI2⁻", "spin": "triplet", "⟨S²⟩_in_ωB97M-V": 2.01, "spins_relaxed": ["singlet", "triplet", "quintet"], "electronic_energies_of_other_low_spins_over_this_one_eV": {"singlet": {"ωB97M-V": 0.26, "PBE0-D3(BJ)": 0.24, "r²SCAN-D4": 0.26, "B2GP-PLYP-D3(BJ)": 0.21, "note": "This is a mixture of spins (⟨S²⟩ is 0.83 in ωB97M-V), so the pure singlet's gap may differ much. It's probably about twice as large."}}, "starts_relaxed": {"by the learned potential": 60, "by DFT": 25}, "in_ωB97X-D3(BJ)": {"parts": [{"part": "Rh", "count": 1, "Hirshfeld_charge_e": 0.21, "Hirshfeld_spin": 1.11}, {"part": "O", "count": 1, "distances_Å": {"Rh–O": 1.676}, "Hirshfeld_charge_e": -0.33, "Hirshfeld_spin": 0.75}, {"part": "I", "count": 2, "distances_Å": {"Rh–I": 2.613}, "Hirshfeld_charge_e": -0.44, "Hirshfeld_spin": 0.07}], "angles_degrees": {"I–Rh–I": [146], "I–Rh–O": [107]}, "zero_point_energy_eV": 0.099, "harmonic_wavenumbers_cm⁻¹": "53 82 101 150 236 973", "atoms_Å": "Rh 0.000 0.000 0.000; O -0.516 0.471 -1.524; I -2.046 0.236 1.607; I 2.516 -0.660 -0.239"}}], "notes_on_the_results": {"doubts": ["ωB97M-V is 0.84 eV from CCSD(T) for e⁻ + RhOI2 → RhI2⁺ (rearranged) + O⁻ + e⁻ (and over 0.35 eV for the adiabatic ionisation energy and 9 more thresholds), so the main value is unsure.", "CCSD(T) is unsure, since its triples move it by 1.13 eV for e⁻ + RhOI2 → RhI2⁺ (rearranged) + O + 2 e⁻ (and over 0.6 eV for 5 more thresholds).", "The spin–orbit shift, which is only rough for a transition metal's ions, is 0.47 eV for e⁻ + RhOI2 → RhOI + I⁺ + 2 e⁻ (and over 0.3 eV for 1 more threshold).", "The methods disagree on the spin of RhI2: the doublet is lower in B2GP-PLYP-D3(BJ), by up to 0.07 eV. The relaxed RhI2 is taken as the quartet in every method.", "The doublet of RhOI⁺ lies too close to its quartet to be sure of its spin.", "In ωB97M-V, RhOI2⁻ at the neutral's structure is a mixture of spins (⟨S²⟩ is 0.27, against 0.00 for a pure singlet), and no energy is corrected for that.", "In the reference determinant of CCSD(T), RhOI2 at the anion's structure is a mixture of spins (⟨S²⟩ is 1.01, against 0.75 for a pure doublet), which makes CCSD(T) and B2GP-PLYP-D3(BJ) less sure.", "In PBE0-D3(BJ), r²SCAN-D4, B2GP-PLYP-D3(BJ) and CCSD(T) the adiabatic ionisation energy is above the vertical one, by up to 0.87 eV in electronic energy, which a method's own lowest structures and states couldn't give. These are single points on ωB97X-D3(BJ)'s, so at least one of the two values is poor there."]}, "run_times": ["search over shapes, conformers and spins, with the learned potential OrbMol-v2, 2 runs (3 to 4 atoms): 14 to 25 s each on 4 vCPUs (AMD EPYC).", "ωB97X-D3(BJ) relaxations of a neutral species, with its vibrations, and its single points in four functionals and with spin–orbit coupling, and its ions at that structure, its Hartree–Fock orbitals and its dipole in small fields, in PySCF (4 atoms): 1,204 s on 8 vCPUs (AMD EPYC).", "CCSD(T) in a quadruple-zeta basis, in PySCF, 6 runs (4 atoms): 423 to 1,215 s each on 16 vCPUs (AMD EPYC, Intel Xeon).", "search over the ions' shapes, conformers and spins, with the learned potential OrbMol-v2, 3 runs (3 to 4 atoms): 34 to 40 s each on 4 vCPUs (AMD EPYC).", "ωB97X-D3(BJ) relaxations of a cation, with its vibrations, and its single points in four functionals and with spin–orbit coupling, in PySCF (4 atoms): 1,750 s on 8 vCPUs (AMD EPYC).", "ωB97X-D3(BJ) relaxations of an anion, with its vibrations, and its single points in four functionals and with spin–orbit coupling, in PySCF (4 atoms): 2,444 s on 8 vCPUs (AMD EPYC).", "ωB97X-D3(BJ) relaxations of a neutral species, with its vibrations, and its single points in four functionals and with spin–orbit coupling, and its ions at that structure, its Hartree–Fock orbitals and its dipole in small fields, in PySCF, 4 runs (1 to 3 atoms): 36 to 918 s each on 4 vCPUs (AMD EPYC).", "CCSD(T) in a quadruple-zeta basis, in PySCF, 12 runs (3 atoms): 222 to 933 s each on 8 vCPUs (AMD EPYC, Intel Xeon).", "ωB97X-D3(BJ) relaxations of a cation, with its vibrations, and its single points in four functionals and with spin–orbit coupling, in PySCF, 4 runs (1 to 3 atoms): 7 to 1,272 s each on 4 vCPUs (AMD EPYC).", "ωB97X-D3(BJ) relaxations of an anion, with its vibrations, and its single points in four functionals and with spin–orbit coupling, in PySCF, 4 runs (1 to 3 atoms): 10 to 1,661 s each on 4 vCPUs (AMD EPYC).", "CCSD(T) in a quadruple-zeta basis, in PySCF, 6 runs (1 atoms): 5 to 45 s each on 4 vCPUs (AMD EPYC).", "a repeat of two charges' ωB97M-V single points, for the orbital between them, in PySCF (4 atoms): 121 s on 8 vCPUs (Intel Xeon)."]}